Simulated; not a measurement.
{"formula": "Sc2Cu2Zn", "space_group": "Immm", "property": "plasma frequency and Fermi velocity", "method": {"name": "r²SCAN", "program": "The DFT code and BoltzTraP2 26.3.1", "known_error": "In our tests on 28 metals, its plasma frequencies missed the measured ones by 13% in the median and were mostly too high, most of all in the magnets Fe and FeSn, at 1.7 and 2.6 times the measured."}, "notes": ["BoltzTraP2 interpolated the bands from 463 irreducible k-points. The sums over the Fermi surface are at 300 K, without spin–orbit coupling. The plasma frequency is Drude's, unscreened. All electrons are taken to have one mean free path λ, which isn't calculated. Correlations that make electrons heavier are left out.", "These are the figures of the magnetic order that is given, and can change much with that order."], "caution": "The crystal's structure or ground state is in some doubt; see the notes after the results.", "structure": {"cell": {"a": 4.128, "b": 5.254, "c": 7.689}, "sites": [["Sc", "4i", 0, 0, 0.2962], ["Cu", "4g", 0, 0.2736, 0], ["Zn", "2b", 0, 0.5, 0.5]], "relaxed_in": "r²SCAN", "starting_structure": "a calculated one from the Alexandria database"}, "values": {"plasma_frequency_eV": 4.05, "rms_fermi_velocity_1e5_m_per_s": 3.68, "resistivity_times_mean_free_path_1e-16_ohm_m2": 12.6, "lowest_plasma_frequency_eV": 3.82, "highest_plasma_frequency_eV": 4.37, "resistivity_times_mean_free_path_along_best_axis_1e-16_ohm_m2": 11.7, "resistivity_times_mean_free_path_along_worst_axis_1e-16_ohm_m2": 13.2, "spin_polarisation_of_current_percent": 0}, "ground_state": {"method": "r²SCAN", "program": "dft", "energy_above_hull_meV_per_atom": 25, "magnetic_order": "ferromagnetic", "kind_of_order_is_decided_in_this_method": false}, "notes_on_the_results": {"notes": ["The plasma frequency is 4.37 eV along a, 3.93 along b and 3.82 along c, with a root mean square of 4.05.", "The resistivity times λ is 11.7 × 10⁻¹⁶ Ω m² along a, 12.8 along b and 13.2 along c, with a harmonic mean of 12.6.", "The mean plasma frequency is 2.86 eV for the majority spin and 2.86 eV for the minority spin, which add in squares. In these sums the two spins have 0.48 and 0.30 states per eV and atom, with root-mean-square velocities of 3.32 and 4.18 × 10⁵ m/s. With one relaxation time, the current's spin polarisation is 0%.", "The remaining notes are on the crystal's structure and ground state.", "The magnetic order is undecided, since the lowest states are too close to rank with confidence. DFT often gives a metal weak moments that the real one lacks, so this one's may not be real."]}, "run_times": {"this_property": ["r²SCAN single point with band energies, 3 runs (5 atoms, 1,152 k-points, spin-polarised): from 21 s (bands at 463 k-points) to 24 s (bands at 152 k-points) on 16 vCPUs (AMD EPYC), summing to 66 s.", "BoltzTraP2, band interpolation and Boltzmann transport, 2 runs (5 atoms, 10 bands): 8 s (152 irreducible k-points) and 9 s (463 irreducible k-points) on 4 vCPUs (Intel Xeon).", "Together these used 19 vCPU-minutes."]}}